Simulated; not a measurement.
{"formula": "VCo2Pt8", "space_group": "C2/m", "property": "orbital make-up of the electronic states", "method": {"name": "r²SCAN, with Löwdin's projections of the states", "program": "our DFT code", "known_error": "In our tests on 61 crystals, our DFT code and VASP agreed within 0.05 eV on a centre and 1 point on a share nine times in ten, but another choice of orbitals often changes a share by 10 to 60% of itself, and typically moves a centre by 0.1 eV, or by 0.3 for an early metal's d and 0.7 for a metal's p."}, "notes": ["Our DFT code projects the states on free atoms' orbitals, made orthogonal by Löwdin's method, and our own script averages over energy, so counts and shares are approximate.", "A shell's centre is the mean energy of the middle 80% of its filled states, over all its element's atoms, and its marks are the means around their 10% and 90% points. Its count includes its share of the bonds, so a formally empty shell has one too.", "Energies are from the Fermi level, and states are counted down to −12 eV, or −17 for V 3d. A shell may have gaps between its marks, so its centre is a mean and needn't be a level. Weight in a distant band can pull a mark far out, and the centre too.", "Densities of states are of both spins, and are converged to about 5%, except beside narrow peaks and in dips. Those at the Fermi level are averaged over about 0.1 eV, so beside a steep edge they take in its tail.", "The rest of the states lies in shells that aren't named, such as most elements' outer s, or in no orbital, as between the atoms. Most metals' empty p shells aren't projected on, so their neighbours' counts and shares take in part of that weight.", "These states are calculated without spin–orbit coupling, which would split Pt 5d.", "The remaining notes are on the crystal's structure and ground state.", "r²SCAN puts the magnetic metals Cr, Fe and Co too low in energy beside many of their compounds, so one that has been made can seem unstable, most of all where that element is among its competing phases.", "r²SCAN can give a metal moments that are too large, or that the real one lacks, and can choose the wrong order."], "values": {"filled_shells": {"V 3d": {"electrons_per_atom": 3.7, "centre_eV": -2.38, "lower_mark_eV": -5.8, "upper_mark_eV": -0.3}, "Co 3d": {"electrons_per_atom": 7.6, "centre_eV": -2.64, "lower_mark_eV": -5.0, "upper_mark_eV": -0.6}, "Pt 5d": {"electrons_per_atom": 9.0, "centre_eV": -3.73, "lower_mark_eV": -6.3, "upper_mark_eV": -1.1}}, "states_at_the_fermi_level_per_eV_per_atom": 0.91, "mean_states_per_eV_per_atom_in_ranges_from_the_fermi_level": {"−1.5 to 0 eV": 1.06, "−0.3 to 0 eV": 0.9, "0 to 0.3 eV": 0.93, "0 to 1.5 eV": 0.83}, "shares_at_the_fermi_level_percent": {"Pt 5d": 54, "Co 3d": 21, "V 3d": 15, "the rest": 9}, "states_at_the_fermi_level_per_eV_per_atom_of_its_element": {"V 3d": 1.53, "Co 3d": 1.05, "Pt 5d": 0.68}}, "structure": {"cell": {"a": 13.937, "b": 3.876, "c": 6.123, "beta": 105.89}, "sites": [["V", "2a", 0, 0, 0], ["Co", "4i", 0.2751, 0, 0.372], ["Pt", "4i", 0.0972, 0, 0.4506], ["Pt", "4i", 0.1823, 0, 0.9165], ["Pt", "4i", 0.363, 0, 0.8145], ["Pt", "4i", 0.4528, 0, 0.2713]], "relaxed_in": "r²SCAN", "starting_structure": "a calculated one from the Alexandria database"}, "ground_state": {"method": "r²SCAN", "program": "our DFT code", "energy_above_hull_meV_per_atom": 45, "magnetic_order": "ferrimagnetic"}, "notes_on_the_results": {"notes": ["Within 1.5 eV of the Fermi level the density of states, per eV and atom and averaged over about 0.1 eV, is highest (1.28) at the lower end of that range. Within 1.5 eV of the Fermi level it is lowest (0.45) at the upper end of that range."]}, "run_times": {"this_property": ["Our DFT code, r²SCAN single point with density of states (11 atoms, 600 k-points, 3,564-point k-mesh for the density of states, spin-polarised): 2.4 min on 16 vCPUs (AMD EPYC)."]}}